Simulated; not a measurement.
{"formula": "MgB4", "space_group": "Pnma", "property": "refractive index and optical absorption", "method": {"name": "r²SCAN by independent particles, moved to HSE06's gap, without excitons, local fields, phonons or spin–orbit coupling", "program": "dft", "known_error": "In our tests on 54 crystals with direct gaps over 1.2 eV, it missed the refractive index measured below the gap by 3% on average, while Abbe numbers were about a quarter too high, and absorption near the edge was often only half the measured."}, "notes": ["Coordinates of k are in the reciprocal axes of the conventional cell."], "caution": "Some of these results are doubtful; see the notes after them.", "values": {"refractive_index_at_long_wavelengths": 3.22, "electronic_permittivity": 10.3, "refractive_index_at_589_nm": 3.51, "refractive_index_at_589_nm_by_polarisation": {"along a": 3.27, "along b": 4.0, "along c": 3.21}, "birefringence_at_long_wavelengths": 0.497, "birefringence_at_589_nm": 0.796, "abbe_number": null, "onset_of_direct_absorption_at_1_per_μm_eV": 1.11, "onset_above_band_gap_eV": 0.44, "onset_of_direct_absorption_at_10_per_μm_eV": 2.32, "direct_absorption_at_589_nm_per_μm": 8.3, "efficiency_of_an_ideal_solar_cell_0.5_μm_thick_by_direct_absorption_percent": 15.1}, "structure": {"cell": {"a": 5.483, "b": 4.38, "c": 7.398}, "sites": [["Mg", "4c", 0.043, 0.25, 0.1386], ["B", "4c", 0.0521, 0.25, 0.6478], ["B", "4c", 0.2214, 0.25, 0.8477], ["B", "8d", 0.1328, 0.0581, 0.4372]], "relaxed_in": "r²SCAN", "starting_structure": "a measured one from the Crystallography Open Database"}, "ground_state": {"method": "r²SCAN", "program": "dft", "energy_above_hull_meV_per_atom": 0, "magnetic_order": "none"}, "notes_on_the_results": {"notes": ["Every transition is moved up by 0.23 eV, which makes the least direct gap 1.10 eV, as in HSE06. The band gap in HSE06 is 0.67 eV, and without phonons nothing is absorbed between the two.", "The transition across r²SCAN's least direct gap, at a point near k = (0, 0, 0.13), is allowed: its Kane energy 2|p|²/m is 1.6 eV, as a mean over polarisations (4.7 along a, 0.00 along b and 0.00 along c).", "Some polarisation reaches 1 per μm at 1.10 eV, and at 1.48 eV all of them do, a spread of 0.39 eV. By axis, it is first reached at 1.10 eV along a, 1.48 eV along b and 1.39 eV along c.", "Up to 8 eV, the mean ε₂, smoothed, has peaks of 12 at 5.0 eV and 12 at 7.0 eV.", "Light of 589 nm lies above the direct gap, so the index there is the real part of a complex one, which we haven't tested and which can change fast with the wavelength. The mean index rises by 0.1523 from 656 to 486 nm, for an Abbe number of 16.5, which doesn't count, since the crystal absorbs at or near those wavelengths.", "Sunlight (AM1.5G) offers 61.1 mA/cm² above the band gap of 0.67 eV, of which a film 500 nm thick on a mirror, with no reflection at its front, absorbs 42.5. With only the radiative loss of a perfect absorber with that gap, a film's efficiency would be 15.1%. That counts only direct absorption. With so indirect a gap a real film also absorbs with a phonon's help, as silicon does, and could be far more efficient.", "The onsets share the error of HSE06's gap. In our tests on 27 semiconductors to which it gave under 1 eV, HSE06 missed the measured gap by 0.2 eV on average.", "The remaining notes are on the crystal's structure and ground state.", "In r²SCAN, a gap as narrow as this crystal's is often half the real one, or less."]}, "run_times": {"this_property": ["HSE06 single point with band energies (20 atoms, 108 k-points, bands at 3 k-points): 46 s on 16 vCPUs (AMD EPYC).", "r²SCAN single point with independent-particle optics, 2 runs (20 atoms, 180 k-points): 7 s (1 k-point for the optics, 25 empty bands) and 2.6 min (46 empty bands) on 4 vCPUs (AMD EPYC).", "Together these used 23 vCPU-minutes."]}}